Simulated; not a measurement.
{"formula": "LiMgPd2In2", "space_group": "P-3m1", "property": "optical response and colour of a metal", "method": {"name": "r²SCAN", "program": "dft", "known_error": "In our tests on 21 metals, its reflectance near 633 nm missed the measured one by 4 percentage points in the median, but by 19 to 28 in copper, TiN and AuAl₂, and in an earlier test by 38 in VN."}, "notes": ["The spectrum is that of independent particles, without local fields or spin–orbit coupling. The free electrons' damping isn't calculated, but taken as 0.1 eV. The transitions between bands are smeared by 0.1 eV, and their lifetimes, which would smooth peaks and dips, are left out.", "A reflectance is a flat surface's at normal incidence, and the colour is that of its mirror reflection in daylight. They and ε are means over polarisations. The film is free-standing and has that mean ε, and the sunlight is AM1.5G. The sphere is far smaller than the wavelength, and a value for a range is a mean over photon energy. The dip is the lowest clear local minimum from 390 to 750 nm, and its place is only rough.", "The lowest plasmon is taken as the first energy at which ε₁ rises through zero with an ε₂ under 2, or under 5 if that zero is sharp. The strongest peak of energy loss can lie far higher. Over 8 eV ε₁ often grazes zero, so the plasmon can be many eV wide, and another zero could have counted. Its energy hasn't been tested against measurement."], "structure": {"cell": {"a": 4.581, "c": 5.617}, "sites": [["Li", "1a", 0, 0, 0], ["Mg", "1b", 0, 0, 0.5], ["Pd", "2d", "1/3", "2/3", 0.3266], ["In", "2d", "1/3", "2/3", 0.8251]], "relaxed_in": "r²SCAN", "starting_structure": "a guess, made by putting other elements into another crystal's structure, and relaxing or resizing it with learned potentials"}, "values": {"unscreened_plasma_energy_of_free_electrons_eV": 6.18, "least_unscreened_plasma_energy_over_polarisations_eV": 6.11, "polarisation_of_plasmon_and_onset": "none, as they are those of the mean ε", "lowest_plasmon_eV": 12.18, "interband_onset_eV": null, "reflectance_percent": {"450 nm": 50, "550 nm": 51, "633 nm": 63, "650 nm": 67}, "permittivity_at_633_nm": {"ε1": -7.4, "ε2": 8.0}, "dip_in_reflectance": {"wavelength_nm": 390, "reflectance_percent": 47}, "interband_ε2": {"0.5 eV": 21, "0.75 eV": 20, "1 eV": 35, "1.25 eV": 37, "1.5 eV": 18, "2 eV": 7.2, "3 eV": 9.4, "5 eV": 6.1}, "plasmonic_quality_−ε1/ε2_at_633_nm": 0.93, "colour_CIELAB": {"L*": 77, "a*": 5, "b*": 2, "C*": 6}, "sunlight_absorbed_by_an_opaque_piece_percent": 33, "daylight_through_a_10_nm_film_percent": 37, "width_of_hyperbolic_range_eV": 0.0, "absorption_of_a_small_sphere_in_water_um2_per_um3": {"400 to 700 nm": 23, "700 to 1350 nm": 4.0}, "mean_interband_ε2_from_800_to_2500_nm": 27}, "ground_state": {"method": "r²SCAN", "program": "dft", "energy_above_hull_meV_per_atom": 0, "magnetic_order": "none"}, "notes_on_the_results": {"notes": ["The free electrons' plasma energy is 6.18 eV (6.2 across c and 6.1 along c). With the transitions between bands, the lowest plasmon lies at 12.18 eV, where the mean ε₁ rises through zero and ε₂, with the free electrons' part, is 1.1.", "Up to 8 eV, the mean ε₂ of the transitions between bands has local peaks of 43 at 1.1 eV and 13 at 2.4 eV. It is already over 1 at 0.3 eV, the lowest energy that is looked at, so no onset is given. A clear window, in which it stays under 1 just above the plasmon, is looked for only where the plasmon lies under 5 eV.", "At 633 nm, by axis, ε is −9.6 + 7.7i across c and −3.1 + 8.5i along c. Depending on the polarisation, it reflects 70% across c and 49% along c, a contrast of 21 points.", "The absorption of a small sphere of it in water has no strong, clear peak between 0.5 and 5 eV, but rises to 83 μm² per μm³ by 5 eV. The sphere's plasmon needs ε₁ near −3.5 and a small ε₂.", "From 2.02 eV to 2.30 eV, ε₁ is negative for one polarisation and positive for another, and that is the widest of several such stretches. But to count as hyperbolic it has to be larger in size than ε₂ in both, and no such range is 0.05 eV wide. Within that stretch it comes nearest at 2.12 eV, where ε is −5.3 + 7.0i across c and 6.1 + 13i along c."]}, "run_times": {"this_property": ["r²SCAN single point with independent-particle optics (6 atoms, 800 k-points, 80 bands, k·p interpolation between the k-points): 23 s on 4 vCPUs (AMD EPYC)."]}}